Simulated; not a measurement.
{"formula": "La4RhPt", "space_group": "C2/c", "property": "orbital make-up of the electronic states", "method": {"name": "r²SCAN, with Löwdin's projections of the states", "program": "our DFT code", "known_error": "In our tests on 61 crystals, our DFT code and VASP agreed within 0.05 eV on a centre and 1 point on a share nine times in ten, but another choice of orbitals often changes a share by 10 to 60% of itself, and typically moves a centre by 0.1 eV, or by 0.3 for an early metal's d and 0.7 for a metal's p."}, "notes": ["Our DFT code projects the states on free atoms' orbitals, made orthogonal by Löwdin's method, and our own script averages over energy, so counts and shares are approximate.", "A shell's centre is the mean energy of the middle 80% of its filled states, over all its element's atoms, and its marks are the means around their 10% and 90% points. Its count includes its share of the bonds, so a formally empty shell has one too.", "Energies are from the Fermi level, and states are counted down to −12 eV, or −17 for La 5d. A shell may have gaps between its marks, so its centre is a mean and needn't be a level. Weight in a distant band can pull a mark far out, and the centre too.", "Densities of states are of both spins, and are converged to about 5%, except beside narrow peaks and in dips. Those at the Fermi level are averaged over about 0.1 eV, so beside a steep edge they take in its tail.", "The rest of the states lies in shells that aren't named, such as most elements' outer s, or in no orbital, as between the atoms. Most metals' empty p shells aren't projected on, so their neighbours' counts and shares take in part of that weight.", "The d shell of La is wide enough to take in part of the neighbours' states, so its weight in the filled states and at the Fermi level can be too high.", "The f shell of La is empty in the free atom, so its count is mixed in from other states, and its weight in the filled states and at the Fermi level depends much on the projection.", "These states are calculated without spin–orbit coupling, which would split Pt 5d."], "structure": {"cell": {"a": 8.617, "b": 15.103, "c": 7.251, "beta": 126.23}, "sites": [["La", "8f", 0.225, 0.2134, 0.2254], ["La", "8f", 0.2483, 0.0375, 0.7523], ["Rh", "4e", 0, 0.0949, 0.25], ["Pt", "4e", 0, 0.5974, 0.25]], "relaxed_in": "r²SCAN", "starting_structure": "a calculated one from the Alexandria database"}, "values": {"filled_shells": {"La 5d": {"electrons_per_atom": 2.1, "centre_eV": -1.76, "lower_mark_eV": -3.9, "upper_mark_eV": -0.2}, "La 4f": {"electrons_per_atom": 0.2, "centre_eV": -2.18, "lower_mark_eV": -3.9, "upper_mark_eV": -0.2}, "Rh 4d": {"electrons_per_atom": 8.3, "centre_eV": -2.81, "lower_mark_eV": -3.2, "upper_mark_eV": -2.4}, "Pt 5d": {"electrons_per_atom": 8.8, "centre_eV": -3.81, "lower_mark_eV": -4.1, "upper_mark_eV": -3.3}}, "states_at_the_fermi_level_per_eV_per_atom": 1.01, "mean_states_per_eV_per_atom_in_ranges_from_the_fermi_level": {"−1.5 to 0 eV": 0.75, "−0.3 to 0 eV": 1.04, "0 to 0.3 eV": 1.03, "0 to 1.5 eV": 1.29}, "shares_at_the_fermi_level_percent": {"La 5d": 73, "La 4f": 7, "Rh 4d": 3, "Pt 5d": 2, "the rest": 16}, "states_at_the_fermi_level_per_eV_per_atom_of_its_element": {"La 5d": 1.1, "La 4f": 0.1, "Rh 4d": 0.18, "Pt 5d": 0.098}}, "ground_state": {"method": "r²SCAN", "program": "our DFT code", "energy_above_hull_meV_per_atom": 52, "magnetic_order": "none"}, "notes_on_the_results": {"notes": ["Within 1.5 eV of the Fermi level the density of states, per eV and atom and averaged over about 0.1 eV, is highest (2.17) at +1.45 eV. Within 1.5 eV of the Fermi level it is lowest (0.42) at the lower end of that range."]}, "run_times": {"this_property": ["Our DFT code, r²SCAN single point with density of states (12 atoms, 6×6×6 k-mesh, 11×11×11 k-mesh for the density of states): 84 s on 16 vCPUs (AMD EPYC)."]}}